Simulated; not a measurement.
{"formula": "Gd3GaO6", "space_group": "Cmc2_1", "property": "band gap", "method": {"name": "HSE06, without phonons or spin–orbit coupling", "program": "dft"}, "notes": ["HSE06 with spin–orbit coupling isn't set up here for magnets.", "Coordinates of k are in the reciprocal axes of the conventional cell.", "The remaining notes are on the crystal's structure and ground state.", "r²SCAN can choose the wrong magnetic order, or give one to a crystal that really has none."], "caution": "The crystal's structure or ground state is in some doubt; see the notes after the results.", "values": {"band_gap_eV": 5.28, "gap_type": "indirect", "valence_top_at": "zone-boundary point k = (0, 1, 0)", "conduction_bottom_at": "Γ", "least_direct_gap_eV": 5.44, "least_direct_gap_at": "Γ", "band_gap_with_spin_orbit_eV": null}, "structure": {"cell": {"a": 8.984, "b": 11.264, "c": 5.477}, "sites": [["Gd", "4a", 0, 0.1032, 0], ["Gd", "8b", 0.193, 0.3944, 0.0452], ["Ga", "4a", 0, 0.3074, 0.5777], ["O", "4a", 0, 0.2846, 0.2456], ["O", "4a", 0, 0.4594, 0.7142], ["O", "8b", 0.1563, 0.2375, 0.7508], ["O", "8b", 0.16, 0.0152, 0.2741]], "relaxed_in": "r²SCAN", "starting_structure": "a measured one from the Crystallography Open Database"}, "ground_state": {"method": "r²SCAN", "program": "dft", "energy_above_hull_meV_per_atom": 0, "band_gap_eV": 4.15, "magnetic_order": "antiferromagnetic", "kind_of_order_is_decided_in_this_method": false}, "notes_on_the_results": {"notes": ["The remaining notes are on the crystal's structure and ground state.", "The magnetic order is undecided, since the lowest states are too close to rank with confidence."], "on_the_method": {"known_error": "In our tests on crystals other than halides to which it gave 4 to 6 eV, HSE06 missed 14 measured band gaps by 0.4 eV on average, nearly always too narrow, and 28 edges of absorption by as much, either way."}}, "run_times": {"this_property": ["HSE06 single point with band energies (20 atoms, 36 k-points, bands at 2 k-points, spin-polarised): 5.6 min on 16 vCPUs (AMD EPYC)."]}}